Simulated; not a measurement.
{"formula": "Fe2Rh5Ir5", "space_group": "P-1", "property": "orbital make-up of the electronic states", "method": {"name": "r²SCAN, with Löwdin's projections of the states", "program": "our DFT code", "known_error": "In our tests on 61 crystals, our DFT code and VASP agreed within 0.05 eV on a centre and 1 point on a share nine times in ten, but another choice of orbitals often changes a share by 10 to 60% of itself, and typically moves a centre by 0.1 eV, or by 0.3 for an early metal's d and 0.7 for a metal's p."}, "notes": ["Our DFT code projects the states on free atoms' orbitals, made orthogonal by Löwdin's method, and our own script averages over energy, so counts and shares are approximate.", "A shell's centre is the mean energy of the middle 80% of its filled states, over all its element's atoms, and its marks are the means around their 10% and 90% points. Its count includes its share of the bonds, so a formally empty shell has one too.", "Energies are from the Fermi level, and states are counted down to −12 eV. A shell may have gaps between its marks, so its centre is a mean and needn't be a level. Weight in a distant band can pull a mark far out, and the centre too.", "Densities of states are of both spins, and are converged to about 5%, except beside narrow peaks and in dips. Those at the Fermi level are averaged over about 0.1 eV, so beside a steep edge they take in its tail.", "The rest of the states lies in shells that aren't named, such as most elements' outer s, or in no orbital, as between the atoms. Most metals' empty p shells aren't projected on, so their neighbours' counts and shares take in part of that weight.", "These states are calculated without spin–orbit coupling, which would split Ir 5d.", "The remaining notes are on the crystal's structure and ground state.", "r²SCAN puts the magnetic metals Cr, Fe and Co too low in energy beside many of their compounds, so one that has been made can seem unstable, most of all where that element is among its competing phases.", "r²SCAN can give a metal moments that are too large, or that the real one lacks, and can choose the wrong order."], "values": {"filled_shells": {"Fe 3d": {"electrons_per_atom": 6.5, "centre_eV": -3.62, "lower_mark_eV": -5.8, "upper_mark_eV": -1.0}, "Rh 4d": {"electrons_per_atom": 8.2, "centre_eV": -3.2, "lower_mark_eV": -5.9, "upper_mark_eV": -0.8}, "Ir 5d": {"electrons_per_atom": 7.9, "centre_eV": -3.68, "lower_mark_eV": -6.2, "upper_mark_eV": -0.9}}, "states_at_the_fermi_level_per_eV_per_atom": 0.95, "mean_states_per_eV_per_atom_in_ranges_from_the_fermi_level": {"−1.5 to 0 eV": 1.09, "−0.3 to 0 eV": 0.9, "0 to 0.3 eV": 0.99, "0 to 1.5 eV": 1.12}, "shares_at_the_fermi_level_percent": {"Rh 4d": 42, "Ir 5d": 40, "Fe 3d": 11, "the rest": 7}, "states_at_the_fermi_level_per_eV_per_atom_of_its_element": {"Fe 3d": 0.61, "Rh 4d": 0.96, "Ir 5d": 0.92}}, "structure": {"cell": {"a": 4.654, "b": 4.661, "c": 8.903, "alpha": 94.7, "beta": 95.23, "gamma": 119.98}, "sites": [["Fe", "2i", 0.0879, 0.412, 0.2507], ["Rh", "1a", 0, 0, 0], ["Rh", "2i", 0.1618, 0.8302, 0.4998], ["Rh", "2i", 0.4175, 0.0788, 0.2497], ["Ir", "1h", 0.5, 0.5, 0.5], ["Ir", "2i", 0.2503, 0.2563, 0.7495], ["Ir", "2i", 0.3319, 0.6622, 0.9986]], "relaxed_in": "r²SCAN", "starting_structure": "a calculated one from the Alexandria database"}, "ground_state": {"method": "r²SCAN", "program": "our DFT code", "energy_above_hull_meV_per_atom": 29, "magnetic_order": "antiferromagnetic"}, "notes_on_the_results": {"notes": ["Within 1.5 eV of the Fermi level the density of states, per eV and atom and averaged over about 0.1 eV, is highest (1.33) at −1.45 eV. Within 1.5 eV of the Fermi level it is lowest (0.88) at −0.20 eV."]}, "run_times": {"this_property": ["Our DFT code, r²SCAN single point with density of states (24 atoms, 160 k-points, 1,008-point k-mesh for the density of states, spin-polarised): 7.4 min on 16 vCPUs (Intel Xeon)."]}}